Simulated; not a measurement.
{"formula": "Li2SnS3", "space_group": "C2/c", "property": "lattice thermal conductivity", "of": {"temperature_K": 300}, "method": {"name": "the phonons' Boltzmann equation with three-phonon, four-phonon and isotope scattering, and wave-like tunnelling between branches, on forces from r²SCAN", "program": "The DFT code, phono3py 4.13 and FourPhonon 1.3, with our own scripts for the force constants", "known_error": "In our tests near 300 K, some in PBEsol, crystals that were too anharmonic for this method or had imaginary modes came out at 0.3 to 4 times the measured value."}, "notes": ["An element's sites are numbered in the order in which the structure lists them.", "Wavevectors q are in the reciprocal axes of the conventional cell.", "The values leave out spin–orbit coupling.", "The remaining notes are on the crystal's structure and ground state.", "The crystal lies 8 meV per atom above another structure of this formula, one built by analogy with a form of Li₂SnSe₃, in space group Cc.", "A real form can lie above another if it is made at high pressure or temperature. DFT can also misrank two forms, as r²SCAN puts rutile above anatase, and hcp Co above bcc.", "The gap in r²SCAN is typically 20 to 30% too narrow, by our tests."], "caution": "Some of these results are doubtful; see the notes after them.", "structure": {"cell": {"a": 6.42, "b": 11.128, "c": 12.447, "beta": 99.88}, "sites": [["Li", "4c", 0.25, 0.25, 0], ["Li", "4e", 0, 0.5827, 0.25], ["Li", "8f", 0.2432, 0.0852, 0.5], ["Sn", "4e", 0, 0.2501, 0.25], ["Sn", "4e", 0, 0.9165, 0.25], ["S", "8f", 0.1119, 0.0828, 0.1306], ["S", "8f", 0.1346, 0.4079, 0.1287], ["S", "8f", 0.1351, 0.2424, 0.6305]], "relaxed_in": "r²SCAN", "starting_structure": "a measured one from the Crystallography Open Database"}, "values": {"conductivity_W_per_m_K": null}, "ground_state": {"method": "r²SCAN", "program": "dft", "energy_above_hull_meV_per_atom": 8, "magnetic_order": "none"}, "notes_on_the_results": {"notes": ["The conductivity isn't settled, since at 300 K the calculated widths of its phonons are on average 11.2% of their frequencies, and we trust this perturbation theory only up to 8%. Without four-phonon scattering, whose calculated rates are unsure once they are so high, the mean width would be 4.2%. The fitted force constants give no imaginary phonon.", "The solution itself came to 1.29 W/(m K), as a mean over directions. That and the figures below may be far off, and count as no values. In our tests, crystals that were too anharmonic mostly came out at 0.4 to 0.9 times their measured conductivities, but CuI at 4 times. The force constants were fitted to the forces in 70 randomly displaced supercells, with Born charges found by perturbation theory with r²SCAN.", "By direction, the solution came to 1.44 W/(m K) along a, 1.45 along b and 1.00 along c.", "The heat capacity is 2.07 MJ/(m³ K). In displacements as large as classical thermal motion's, the cubic forces are 20% of the harmonic ones. The strongest bonds set that figure, which says little of a loosely held atom. Over all the modes, most of which carry little heat, the phonons' widths are on average 11.2% of their frequencies, and would be 4.2% without four-phonon scattering. Four-phonon collisions make 12% of the scattering of those that carry the heat.", "Half of the heat is carried by phonons below 53 cm⁻¹, and nine tenths below 107, in a spectrum that reaches 383. Half is carried by free paths of over 10 nm, in modes that hold 0.74% of the heat capacity. Half is carried by phonons that are faster than 2.7 km/s, and half by those that live longer than 3.9 ps. These medians follow whichever modes still carry the heat, so more scattering can raise them.", "By frequency, in steps of 25 cm⁻¹ from zero, the shares of the heat are 7, 35, 35, 12, 3, 1, 0, 0 and 1%, with 5% above 225. By branch, counted from the lowest at each wavevector, the first 6 carry 10, 37, 14, 12, 9 and 4%, and the other 66 together 13%.", "These are the 8 modes with the largest shares of the heat on this mesh of 210 wavevectors, each with its number of equivalent wavevectors, its frequency, speed and lifetime, and their joint share: branch 2 at q = (0, 1/5, 1/3), ×4, 34 cm⁻¹, 3.1 km/s, 13 ps, 4.4%; branch 3 at q = (1/7, 1/5, 0), ×4, 51 cm⁻¹, 4.8 km/s, 5.4 ps, 3.8%; branch 2 at q = (1/7, 1/5, 0), ×4, 31 cm⁻¹, 3.1 km/s, 11 ps, 3.4%; branch 3 at q = (0, 1/5, 0), ×2, 32 cm⁻¹, 5.2 km/s, 8.8 ps, 3.2%; branch 3 at q = (1/7, 0, 0), ×2, 40 cm⁻¹, 5.1 km/s, 5.9 ps, 2.9%; branch 2 at q = (0, 1/5, 0), ×2, 19 cm⁻¹, 3.2 km/s, 21 ps, 2.9%; branch 2 at q = (1/7, 1/5, −1/3), ×4, 38 cm⁻¹, 2.9 km/s, 10 ps, 2.8%; branch 2 at q = (1/7, 0, 0), ×2, 25 cm⁻¹, 3.2 km/s, 14 ps, 2.6%. The modes nearest Γ also stand for the longer waves that the mesh misses, so their shares, and those of the lowest frequencies, depend on the mesh.", "It would be 12% higher without four-phonon scattering, the same with one isotope of each element, and the same by relaxation times, which treat every collision as resisting the flow. Tunnelling between modes gives 32% of it, or 0.41 W/(m K), which is left out of the shares of the heat above. Our own correction for the longest sound waves, which phono3py's mesh samples poorly, gives 10% of the conductivity. In grains of 100 nm, whose walls scatter every phonon, it is 1.16 W/(m K), or 90% as much. That includes 0.41 W/(m K) of tunnelling, which was calculated again with the walls' scattering added to the modes' widths. Of the heat in those grains, tunnelling aside, half is carried below 57 cm⁻¹ and nine tenths below 116, and the lowest three branches carry 57%. With tunnelling, the conductivity within such a grain is 1.29 W/(m K) along a, 1.28 along b and 0.92 along c. Tunnelling isn't calculated again for the mean values without four-phonon scattering and with one isotope of each element, but is held at 0.41 W/(m K).", "By the fitted force constants, the lowest optical mode at Γ is 48 cm⁻¹, moving the atoms mostly along a, with 59% of its kinetic energy on Sn (30% on Sn1 and 30% on Sn2) and 39% on S (13% on S3 and 13% on S1); and the lowest mode of the waves that double the cell, at q = (0, 0, 1/2), is 32 cm⁻¹, with 55% of its kinetic energy on Sn (27% on Sn1 and 27% on Sn2) and 40% on S (14% on S2 and 14% on S1). Under 40 cm⁻¹ the fit can be off by tens of cm⁻¹, and can hide a weak instability. A mode can be low because its atoms are heavy, so these shares needn't show which atom is held most loosely.", "At 300 K its phonons are strongly damped. Heat then also shifts their frequencies, which is left out, and can change the value by a third or more. This cell is nearly made up of copies of a smaller one, whose branches it folds together, so tunnelling's share isn't settled. In our test, on structures that a learned potential relaxed and with its forces, practically pure MgO, Si and AlN in cells of 16 to 64 atoms got 11 to 25% less conductivity than in their own cells, and up to 22% of it counted as tunnelling, against under 1%.", "A separate calculation of its harmonic spectrum, by frozen waves, found no imaginary mode at its own wavevectors."]}, "run_times": {"this_property": ["Drawing of randomly displaced supercells: 2 s on 4 vCPUs (Intel Xeon).", "r²SCAN single point, 74 runs: from 21 s (72 atoms, 2×2×2 k-mesh) to 3.5 min (120 atoms, 2×2×2 k-mesh) on 4 vCPUs, summing to 71 min.", "r²SCAN DFPT permittivity and Born charges with their ground state (24 atoms, 40 k-points, further k-points of its own for the field's response): 6 s on one H100 GPU.", "phono3py and FourPhonon, phonon Boltzmann transport with three-phonon scattering and randomly sampled four-phonon processes, after a fit of force constants to given forces (24 atoms, 210 three-phonon q-points): 8.4 min on 16 vCPUs (AMD EPYC).", "Together these used 7.0 vCPU-hours and 6 s of an H100."]}}